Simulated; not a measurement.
{"material": "CrB on GaN(0001)", "family": "contacts to nitride semiconductors", "design": {"semiconductor": "GaN", "face": "(0001)", "contact": "CrB"}, "name": "CrB on GaN(0001)", "semiconductor": "GaN", "semiconductor_face": "(0001)", "contact": "CrB", "contact_structure": "relaxed from COD 9008948", "contact_space_group": "Cmcm", "spin": "none, so any magnetic order is left out", "terminating_element": null, "segregated_element": null, "method": "Periodic cells of alternating semiconductor and contact, each with two interfaces and its own orientation of the contact, which takes the strain. The learned potential PET-MAD chose each cell's endings and arrangement. Our DFT code then relaxed all but the semiconductor's middle in r²SCAN (PAW, 480 eV). A barrier joins r²SCAN's Fermi level to the bulk's HSE06 band edges through the electrostatic potential in that middle, with spin–orbit coupling in the valence edge. It is the named face's, and the interface energy is the mean of that face's and the opposite one's. The interface energy is against the bulk semiconductor and the strained contact, whose strain energy is the learned potential's, at the chemical potentials given, which are in the middle of any range that is left free, and against the pure element for any added atoms. That with no reservoir has each cell at the potentials that favour it least, of those that the two crystals allow. A relaxation has settled once its forces are under 0.12 eV/Å and the next step promises under 0.03 eV, or once they are under 0.35 eV/Å and two steps have gained under 0.03 eV.", "check_against_measurements": {"summary": "This method failed its comparison with measurements on such contacts. Against published electron barriers of 13 contacts on GaN and AlN, it was 1.16 eV off (root mean square), though studies of n-type and p-type layers differ by more than that among themselves. Within one study, the difference between two contacts was 1.00 eV off, which is worse than the 0.42 eV of predicting none. AlGaN₂, BN, most compounds and interface energies are unchecked. That comparison came before the search was made to favour stoichiometric faces, and a rerun of most of its cases was still worse than predicting none. The calculated gaps of GaN and AlN are 3.15 and 5.61 eV, against a measured 3.43 (Liu et al., MRS Proceedings) and 6.02 (Physical Review B 82, 075208, 2010). So these values are this method's, and aren't known to be a real contact's.", "properties": {}}, "notes": ["on this polar face the barrier is rough, as the potential's slope in the semiconductor's middle is followed in a straight line to the face", "every interface is clean and at 0 K; the search lets the outer 3 to 4 Å of each crystal mix, which for a reactive metal can take up most or all of the contact, as that may be only 11 Å thick", "the search is short and can miss the lowest arrangement, and the barriers have no image lowering or band bending", "the k-mesh is shifted to leave out the zone's centre, so states at a band's very edge aren't sampled; a negative barrier means that the Fermi level lies in the band, and its size is rough", "VASP supplied the band edges' small steps from the k-mesh to the true extrema, and the spin–orbit shift", "in choosing the cells, any more or less N than a stoichiometric face has was priced at whichever end of the semiconductor's range of chemical potentials favours it least", "the search could add or remove outer atoms, so the element that meets the contact needn't be the one that usually ends this face"], "caution": "Some of these results are doubtful; see the notes after them.", "electron_barrier_eV": 0.72, "hole_barrier_eV": 2.43, "hse06_band_gap_eV": 3.15, "interface_energy_J_per_m2": 2.68, "interface_energy_with_no_reservoir_J_per_m2": 3.37, "values_are": "means over the cells", "cells_without_a_result": 0, "barrier_standard_error_eV": 0.35, "barrier_standard_error_is": "from these cells' scatter", "chemical_potentials_against_the_elements_eV": {"Ga": -0.65, "N": -0.65, "Cr": -0.54, "B": -0.54}, "cells": [{"contact_face": "(001)", "contact_strains_percent": [2.5, 1.2], "area_angstrom2": 70.4, "formula": "B57Cr59Ga64N67", "electron_barrier_eV": 1.4, "hole_barrier_eV": 1.75, "interface_energy_J_per_m2": 3.35, "rough_electron_barrier_at_the_opposite_face_eV": 0.16, "depth_of_the_deepest_atom_whose_bonding_differs_from_the_bulks_angstrom": 5.1, "k_mesh": [4, 4, 1], "largest_force_eV_per_angstrom": 0.186, "relaxation_settled": true, "thickest_mixed_layer_angstrom": 0.0, "contact_atoms": 116, "contact_atoms_over_3.6_angstrom_from_the_semiconductors": 74, "structure_from_the_learned_potential": {"lattice_angstrom": [[-1.594, 8.284, 0.0], [-7.971, -2.761, 0.0], [0.422, 0.11, 35.934]], "species": ["Cr", "Cr", "Cr", "Cr", "Cr", "B", "Cr", "B", "B", "B", "B", "B", "Cr", "Cr", "Cr", "B", "Cr", "B", "Cr", "B", "B", "Cr", "B", "B", "Cr", "Cr", "Cr", "Cr", "Cr", "B", "B", "B", "B", "N", "N", "N", "N", "N", "N", "N", "N", "Ga", "Ga", "Ga", "Ga", "Ga", "Ga", "Ga", "Ga", "N", "N", "N", "N", "N", "N", "N", "N", "Ga", "Ga", "Ga", "Ga", "Ga", "Ga", "Ga", "Ga", "N", "N", "N", "N", "N", "N", "N", "N", "Ga", "Ga", "Ga", "Ga", "Ga", "Ga", "Ga", "Ga", "N", "N", "N", "N", "N", "N", "N", "N", "Ga", "Ga", "Ga", "Ga", "Ga", "Ga", "Ga", "Ga", "N", "N", "N", "N", "N", "N", "N", "N", "Ga", "Ga", "Ga", "Ga", "Ga", "Ga", "Ga", "Ga", "N", "N", "N", "N", "N", "N", "N", "N", "Ga", "Ga", "Ga", "Ga", "Ga", "Ga", "Ga", "Ga", "N", "N", "N", "N", "N", "N", "N", "N", "Ga", "Ga", "Ga", "Ga", "Ga", "Ga", "Ga", "Ga", "N", "N", "N", "N", "N", "Ga", "Ga", "Ga", "Ga", "Ga", "Ga", "N", "Ga", "N", "Ga", "N", "N", "N", "N", "B", "Cr", "Cr", "Cr", "B", "B", "B", "B", "Cr", "Cr", "Cr", "B", "Cr", "B", "B", "Cr", "Cr", "Cr", "B", "Cr", "Cr", "B", "B", "B", "B", "B", "B", "B", "Cr", "B", "Cr", "Cr", "Cr", "Cr", "Cr", "Cr", "Cr", "Cr", "Cr", "Cr", "Cr", "B", "B", "B", "B", "B", "B", "B", "B", "B", "B", "B", "B", "Cr", "Cr", "Cr", "Cr", "Cr", "Cr", "Cr", "Cr", "Cr", "Cr", "Cr", "Cr", "B", "B", "B", "B", "B", "B", "B", "B", "B", "B", "B", "B", "Cr", "Cr", "Cr", "Cr", "Cr", "Cr"], "cartesian_positions_angstrom": [[-7.869, 1.911, -15.241], [-6.01, -0.386, -15.232], [-5.73, 5.592, -15.228], [-3.89, 3.306, -15.211], [-1.768, 6.959, -15.221], [-3.785, -0.475, -15.187], [-2.022, 0.994, -15.164], [-7.54, 4.127, -15.183], [-5.676, 1.833, -15.178], [-7.797, -1.885, -15.165], [-3.514, 5.501, -15.159], [-1.671, 3.197, -15.149], [-7.913, 5.753, -13.791], [-6.086, 3.424, -13.779], [-4.241, 1.089, -13.77], [-8.347, 3.491, -13.756], [-3.992, 7.05, -13.754], [-4.583, -1.085, -13.731], [-8.166, -0.327, -13.716], [-6.464, 1.209, -13.713], [-0.59, 0.152, -13.685], [-2.058, 4.72, -13.685], [-2.487, 2.543, -13.67], [-4.304, 4.886, -13.67], [-7.979, 1.999, -12.479], [-6.107, -0.372, -12.469], [-4.179, 3.176, -12.457], [-5.879, 5.626, -12.444], [-2.043, 0.965, -12.404], [-7.724, -2.207, -12.246], [-3.717, -0.391, -12.241], [-1.607, 3.127, -12.231], [-3.503, 5.426, -12.195], [-7.952, -2.672, -10.813], [-3.192, -0.011, -10.803], [-1.637, 2.721, -10.757], [-7.986, 2.7, -10.728], [-3.237, 5.53, -10.717], [-4.746, 2.793, -10.651], [-6.341, 0.004, -10.627], [-6.341, 5.491, -10.606], [-7.968, 4.572, -10.156], [-3.162, 7.374, -10.13], [-6.331, 1.86, -10.06], [-1.636, 4.621, -10.06], [-7.955, -0.865, -10.025], [-3.244, 1.822, -10.0], [-4.784, -0.962, -9.99], [-4.785, 4.588, -9.938], [-3.173, 7.371, -8.179], [-7.986, 4.6, -8.177], [-1.607, 4.597, -8.134], [-6.368, 1.853, -8.117], [-7.976, -0.907, -8.108], [-3.178, 1.823, -8.096], [-4.765, -0.918, -8.08], [-4.772, 4.602, -8.037], [-7.973, 2.77, -7.478], [-9.558, 5.523, -7.474], [-6.399, 5.511, -7.447], [-6.372, 0.015, -7.448], [-3.178, 5.543, -7.441], [-3.163, -0.015, -7.439], [-1.594, 2.768, -7.438], [-4.78, 2.752, -7.422], [-6.376, 0.002, -5.516], [-7.972, 2.763, -5.535], [-3.179, -0.004, -5.512], [-4.779, 2.757, -5.498], [-6.384, 5.519, -5.514], [0.001, 0.0, -5.534], [-1.594, 2.764, -5.512], [-3.182, 5.532, -5.513], [-7.968, -0.921, -4.861], [-1.59, 4.607, -4.858], [-4.782, -0.922, -4.86], [-6.381, 1.843, -4.858], [-7.974, 4.6, -4.86], [-3.179, 7.367, -4.853], [-3.184, 1.838, -4.853], [-4.782, 4.606, -4.86], [-7.971, -0.92, -2.917], [-1.594, 4.602, -2.917], [-4.783, -0.92, -2.917], [-6.377, 1.841, -2.917], [-7.971, 4.602, -2.917], [-3.188, 7.363, -2.917], [-3.188, 1.841, -2.917], [-4.783, 4.602, -2.917], [-6.377, 0.0, -2.277], [-7.971, 2.761, -2.277], [-3.188, 0.0, -2.277], [-4.783, 2.761, -2.277], [-6.377, 5.522, -2.277], [0.0, 0.0, -2.277], [-1.594, 2.761, -2.277], [-3.188, 5.522, -2.277], [-6.377, 0.0, -0.32], [-7.971, 2.761, -0.32], [-3.188, 0.0, -0.32], [-4.783, 2.761, -0.32], [-6.377, 5.522, -0.32], [0.0, 0.0, -0.32], [-1.594, 2.761, -0.32], [-3.188, 5.522, -0.32], [-7.971, -0.92, 0.32], [-1.594, 4.602, 0.32], [-4.783, -0.92, 0.32], [-6.377, 1.841, 0.32], [-7.971, 4.602, 0.32], [-3.188, 7.363, 0.32], [-3.188, 1.841, 0.32], [-4.783, 4.602, 0.32], [-7.971, -0.92, 2.277], [-1.594, 4.602, 2.277], [-4.783, -0.92, 2.277], [-6.377, 1.841, 2.277], [-7.971, 4.602, 2.277], [-3.188, 7.363, 2.277], [-3.188, 1.841, 2.277], [-4.783, 4.602, 2.277], [-6.377, 0.0, 2.917], [-7.971, 2.761, 2.917], [-3.188, 0.0, 2.917], [-4.783, 2.761, 2.917], [-6.377, 5.522, 2.917], [0.0, 0.0, 2.917], [-1.594, 2.761, 2.917], [-3.188, 5.522, 2.917], [-6.436, -0.012, 4.866], [-8.012, 2.786, 4.879], [-3.169, -0.011, 4.898], [-4.81, 2.743, 4.885], [-6.331, 5.538, 4.82], [0.02, -0.011, 4.891], [-1.59, 2.781, 4.901], [-3.168, 5.506, 4.894], [-8.013, -0.957, 5.57], [-1.594, 4.61, 5.609], [-4.822, -0.904, 5.419], [-6.45, 1.832, 5.473], [-7.925, 4.621, 5.565], [-3.138, 7.333, 5.538], [-3.178, 1.851, 5.476], [-4.759, 4.599, 5.489], [-4.936, -0.981, 7.372], [-6.544, 1.791, 7.405], [-3.219, 1.813, 7.427], [-4.869, 4.566, 7.482], [-3.174, 7.288, 7.513], [-6.483, -0.072, 8.138], [-3.282, -0.088, 7.852], [-6.67, 5.353, 7.643], [-4.882, 2.668, 7.914], [-3.328, 5.483, 8.339], [-1.713, 2.712, 8.325], [-8.09, -1.012, 7.584], [-8.008, 2.697, 8.351], [-1.666, 4.609, 7.653], [-1.803, 8.291, 8.52], [-7.938, 4.644, 8.983], [-3.403, -0.319, 9.691], [-5.134, 2.063, 9.703], [-7.727, 1.798, 10.147], [-6.294, 1.344, 10.276], [-1.601, 4.752, 10.784], [-7.799, -0.169, 10.706], [-7.646, 5.618, 10.589], [-4.208, -1.008, 10.666], [-3.782, 5.08, 10.602], [-2.026, 2.62, 10.636], [-0.264, 0.335, 10.665], [-3.575, 7.267, 10.806], [-3.775, 1.185, 10.859], [-5.36, 3.46, 10.915], [-7.043, 4.25, 12.024], [-5.654, -0.258, 12.067], [-7.352, -1.762, 12.05], [-3.048, 5.657, 12.079], [-5.319, 5.714, 12.082], [-7.449, 2.019, 12.114], [-3.463, 3.464, 12.098], [-1.258, 3.26, 12.128], [-1.612, 1.107, 12.149], [-9.283, 4.334, 12.122], [-5.237, 1.895, 12.199], [-3.399, -0.386, 12.188], [-7.852, 3.595, 13.508], [-3.879, 4.988, 13.542], [-0.152, 0.357, 13.543], [-4.196, -1.036, 13.566], [-6.048, 1.268, 13.573], [-7.517, 5.797, 13.54], [-2.04, 2.66, 13.577], [-3.528, 7.173, 13.568], [-3.813, 1.185, 13.593], [-1.656, 4.872, 13.558], [-7.795, -0.185, 13.553], [-5.669, 3.49, 13.586], [-5.585, -0.272, 15.005], [-7.442, 2.035, 15.003], [-1.587, 1.106, 14.997], [-1.318, 7.091, 14.986], [-3.454, 3.419, 14.994], [-5.309, 5.709, 14.992], [-7.343, -1.74, 14.986], [-1.235, 3.321, 15.002], [-3.368, -0.372, 15.001], [-3.087, 5.622, 14.992], [-5.23, 1.939, 15.007], [-7.085, 4.244, 14.982], [-0.172, 0.358, 16.43], [-2.037, 2.66, 16.438], [-4.16, -1.022, 16.436], [-3.892, 4.965, 16.434], [-6.024, 1.282, 16.439], [-7.882, 3.586, 16.427], [-3.537, 7.17, 16.436], [-3.808, 1.189, 16.44], [-7.527, 5.792, 16.43], [-5.669, 3.494, 16.44], [-7.794, -0.193, 16.438], [-1.679, 4.871, 16.441], [-5.579, -0.27, 17.867], [-7.441, 2.03, 17.862], [-1.594, 1.108, 17.872], [-1.328, 7.093, 17.866], [-3.451, 3.411, 17.868], [-5.311, 5.712, 17.866], [-7.353, -1.745, 17.874], [-1.24, 3.313, 17.879], [-3.361, -0.359, 17.871], [-3.095, 5.621, 17.874], [-5.223, 1.944, 17.87], [-7.085, 4.244, 17.865], [-0.188, 0.36, 19.315], [-2.036, 2.655, 19.327], [-4.16, -1.02, 19.303], [-3.888, 4.965, 19.313], [-6.024, 1.284, 19.3], [-7.884, 3.579, 19.295], [-3.541, 7.168, 19.311], [-3.81, 1.198, 19.313], [-7.528, 5.793, 19.306], [-5.667, 3.499, 19.309], [-7.794, -0.196, 19.319], [-1.68, 4.862, 19.318]]}, "structure_relaxed_in_r2scan": {"lattice_angstrom": [[-1.594, 8.284, 0.0], [-7.971, -2.761, 0.0], [0.52, 0.142, 35.922]], "species": ["Cr", "Cr", "Cr", "Cr", "Cr", "B", "Cr", "B", "B", "B", "B", "B", "Cr", "Cr", "Cr", "B", "Cr", "B", "Cr", "B", "B", "Cr", "B", "B", "Cr", "Cr", "Cr", "Cr", "Cr", "B", "B", "B", "B", "N", "N", "N", "N", "N", "N", "N", "N", "Ga", "Ga", "Ga", "Ga", "Ga", "Ga", "Ga", "Ga", "N", "N", "N", "N", "N", "N", "N", "N", "Ga", "Ga", "Ga", "Ga", "Ga", "Ga", "Ga", "Ga", "N", "N", "N", "N", "N", "N", "N", "N", "Ga", "Ga", "Ga", "Ga", "Ga", "Ga", "Ga", "Ga", "N", "N", "N", "N", "N", "N", "N", "N", "Ga", "Ga", "Ga", "Ga", "Ga", "Ga", "Ga", "Ga", "N", "N", "N", "N", "N", "N", "N", "N", "Ga", "Ga", "Ga", "Ga", "Ga", "Ga", "Ga", "Ga", "N", "N", "N", "N", "N", "N", "N", "N", "Ga", "Ga", "Ga", "Ga", "Ga", "Ga", "Ga", "Ga", "N", "N", "N", "N", "N", "N", "N", "N", "Ga", "Ga", "Ga", "Ga", "Ga", "Ga", "Ga", "Ga", "N", "N", "N", "N", "N", "Ga", "Ga", "Ga", "Ga", "Ga", "Ga", "N", "Ga", "N", "Ga", "N", "N", "N", "N", "B", "Cr", "Cr", "Cr", "B", "B", "B", "B", "Cr", "Cr", "Cr", "B", "Cr", "B", "B", "Cr", "Cr", "Cr", "B", "Cr", "Cr", "B", "B", "B", "B", "B", "B", "B", "Cr", "B", "Cr", "Cr", "Cr", "Cr", "Cr", "Cr", "Cr", "Cr", "Cr", "Cr", "Cr", "B", "B", "B", "B", "B", "B", "B", "B", "B", "B", "B", "B", "Cr", "Cr", "Cr", "Cr", "Cr", "Cr", "Cr", "Cr", "Cr", "Cr", "Cr", "Cr", "B", "B", "B", "B", "B", "B", "B", "B", "B", "B", "B", "B", "Cr", "Cr", "Cr", "Cr", "Cr", "Cr"], "cartesian_positions_angstrom": [[-7.937, 1.902, -15.234], [-6.074, -0.407, -15.235], [-5.801, 5.566, -15.225], [-3.943, 3.285, -15.205], [-1.825, 6.945, -15.221], [-3.843, -0.489, -15.19], [-2.081, 0.987, -15.161], [-7.592, 4.126, -15.186], [-5.729, 1.833, -15.178], [-7.867, -1.907, -15.157], [-3.58, 5.485, -15.17], [-1.737, 3.191, -15.151], [-7.99, 5.746, -13.815], [-6.144, 3.423, -13.81], [-4.305, 1.068, -13.791], [-8.414, 3.498, -13.751], [-4.059, 7.033, -13.78], [-4.645, -1.111, -13.744], [-8.228, -0.315, -13.768], [-6.515, 1.226, -13.703], [-0.648, 0.128, -13.657], [-2.127, 4.719, -13.714], [-2.537, 2.56, -13.661], [-4.37, 4.869, -13.68], [-8.006, 2.018, -12.484], [-6.113, -0.341, -12.489], [-4.199, 3.18, -12.49], [-5.902, 5.636, -12.469], [-2.123, 0.953, -12.446], [-7.749, -2.267, -12.232], [-3.796, -0.406, -12.242], [-1.593, 3.122, -12.234], [-3.522, 5.393, -12.196], [-7.94, -2.669, -10.781], [-3.182, -0.004, -10.808], [-1.63, 2.732, -10.749], [-7.976, 2.698, -10.69], [-3.24, 5.532, -10.712], [-4.741, 2.798, -10.626], [-6.336, -0.002, -10.589], [-6.342, 5.493, -10.574], [-7.957, 4.577, -10.15], [-3.161, 7.373, -10.139], [-6.322, 1.86, -10.07], [-1.636, 4.624, -10.066], [-7.95, -0.858, -10.027], [-3.243, 1.827, -10.02], [-4.793, -0.968, -10.0], [-4.796, 4.584, -9.95], [-3.168, 7.372, -8.168], [-7.977, 4.601, -8.151], [-1.601, 4.599, -8.119], [-6.36, 1.853, -8.101], [-7.97, -0.906, -8.093], [-3.168, 1.825, -8.089], [-4.753, -0.916, -8.063], [-4.762, 4.603, -8.024], [-7.964, 2.769, -7.484], [-9.552, 5.523, -7.48], [-6.387, 5.512, -7.453], [-6.362, 0.016, -7.457], [-3.173, 5.542, -7.449], [-3.156, -0.012, -7.446], [-1.588, 2.767, -7.445], [-4.77, 2.752, -7.433], [-6.371, 0.002, -5.509], [-7.968, 2.763, -5.526], [-3.174, -0.003, -5.505], [-4.774, 2.756, -5.494], [-6.38, 5.52, -5.505], [0.005, 0.002, -5.526], [-1.59, 2.766, -5.505], [-3.178, 5.533, -5.506], [-7.964, -0.92, -4.867], [-1.586, 4.607, -4.863], [-4.778, -0.922, -4.866], [-6.376, 1.842, -4.864], [-7.971, 4.6, -4.866], [-3.176, 7.368, -4.858], [-3.181, 1.839, -4.858], [-4.778, 4.605, -4.867], [-7.971, -0.92, -2.917], [-1.594, 4.602, -2.917], [-4.783, -0.92, -2.917], [-6.377, 1.841, -2.917], [-7.971, 4.602, -2.917], [-3.188, 7.363, -2.917], [-3.188, 1.841, -2.917], [-4.783, 4.602, -2.917], [-6.377, 0.0, -2.277], [-7.971, 2.761, -2.277], [-3.188, 0.0, -2.277], [-4.783, 2.761, -2.277], [-6.377, 5.522, -2.277], [0.0, 0.0, -2.277], [-1.594, 2.761, -2.277], [-3.188, 5.522, -2.277], [-6.377, 0.0, -0.32], [-7.971, 2.761, -0.32], [-3.188, 0.0, -0.32], [-4.783, 2.761, -0.32], [-6.377, 5.522, -0.32], [0.0, 0.0, -0.32], [-1.594, 2.761, -0.32], [-3.188, 5.522, -0.32], [-7.971, -0.92, 0.32], [-1.594, 4.602, 0.32], [-4.783, -0.92, 0.32], [-6.377, 1.841, 0.32], [-7.971, 4.602, 0.32], [-3.188, 7.363, 0.32], [-3.188, 1.841, 0.32], [-4.783, 4.602, 0.32], [-7.971, -0.92, 2.277], [-1.594, 4.602, 2.277], [-4.783, -0.92, 2.277], [-6.377, 1.841, 2.277], [-7.971, 4.602, 2.277], [-3.188, 7.363, 2.277], [-3.188, 1.841, 2.277], [-4.783, 4.602, 2.277], [-6.377, 0.0, 2.917], [-7.971, 2.761, 2.917], [-3.188, 0.0, 2.917], [-4.783, 2.761, 2.917], [-6.377, 5.522, 2.917], [0.0, 0.0, 2.917], [-1.594, 2.761, 2.917], [-3.188, 5.522, 2.917], [-6.442, -0.015, 4.855], [-8.018, 2.776, 4.872], [-3.18, -0.013, 4.88], [-4.818, 2.743, 4.873], [-6.337, 5.538, 4.808], [0.007, -0.015, 4.879], [-1.596, 2.78, 4.89], [-3.176, 5.498, 4.885], [-8.02, -0.962, 5.575], [-1.602, 4.608, 5.616], [-4.834, -0.912, 5.427], [-6.457, 1.822, 5.482], [-7.932, 4.618, 5.565], [-3.152, 7.328, 5.539], [-3.186, 1.847, 5.471], [-4.776, 4.599, 5.494], [-4.948, -0.988, 7.37], [-6.546, 1.784, 7.41], [-3.242, 1.804, 7.409], [-4.891, 4.563, 7.475], [-3.203, 7.286, 7.496], [-6.506, -0.084, 8.17], [-3.297, -0.09, 7.854], [-6.704, 5.352, 7.653], [-4.894, 2.668, 7.904], [-3.348, 5.486, 8.328], [-1.728, 2.707, 8.305], [-8.114, -1.014, 7.56], [-7.995, 2.718, 8.357], [-1.665, 4.613, 7.653], [-1.813, 8.282, 8.533], [-7.97, 4.649, 8.994], [-3.417, -0.331, 9.7], [-5.09, 2.101, 9.712], [-7.679, 1.814, 10.147], [-6.225, 1.46, 10.377], [-1.557, 4.786, 10.822], [-7.786, -0.152, 10.706], [-7.54, 5.646, 10.618], [-4.226, -1.04, 10.648], [-3.753, 5.099, 10.599], [-2.007, 2.644, 10.623], [-0.241, 0.38, 10.657], [-3.532, 7.291, 10.804], [-3.699, 1.202, 10.842], [-5.322, 3.509, 10.922], [-7.026, 4.248, 12.021], [-5.612, -0.249, 12.113], [-7.301, -1.757, 12.017], [-3.036, 5.667, 12.075], [-5.295, 5.732, 12.122], [-7.414, 2.041, 12.108], [-3.44, 3.498, 12.108], [-1.24, 3.276, 12.112], [-1.564, 1.132, 12.168], [-9.267, 4.337, 12.163], [-5.219, 1.886, 12.147], [-3.374, -0.376, 12.155], [-7.826, 3.604, 13.505], [-3.85, 5.011, 13.546], [-0.114, 0.377, 13.536], [-4.156, -1.011, 13.566], [-6.005, 1.288, 13.568], [-7.49, 5.818, 13.519], [-2.01, 2.682, 13.571], [-3.502, 7.194, 13.549], [-3.782, 1.203, 13.564], [-1.63, 4.897, 13.554], [-7.758, -0.167, 13.533], [-5.646, 3.502, 13.564], [-5.547, -0.264, 14.986], [-7.416, 2.043, 14.991], [-1.552, 1.123, 14.975], [-1.286, 7.108, 14.977], [-3.43, 3.435, 14.981], [-5.278, 5.73, 14.985], [-7.306, -1.717, 14.974], [-1.201, 3.34, 14.993], [-3.332, -0.344, 14.991], [-3.054, 5.644, 14.987], [-5.194, 1.95, 14.996], [-7.05, 4.26, 14.969], [-0.144, 0.379, 16.418], [-2.008, 2.678, 16.425], [-4.135, -1.002, 16.426], [-3.865, 4.982, 16.422], [-5.999, 1.295, 16.428], [-7.85, 3.604, 16.413], [-3.511, 7.194, 16.424], [-3.781, 1.209, 16.429], [-7.502, 5.811, 16.414], [-5.641, 3.513, 16.423], [-7.764, -0.173, 16.426], [-1.651, 4.888, 16.434], [-5.548, -0.254, 17.868], [-7.412, 2.045, 17.86], [-1.56, 1.125, 17.864], [-1.291, 7.108, 17.859], [-3.418, 3.42, 17.868], [-5.281, 5.727, 17.858], [-7.325, -1.729, 17.862], [-1.209, 3.33, 17.871], [-3.333, -0.346, 17.86], [-3.067, 5.636, 17.865], [-5.192, 1.958, 17.859], [-7.05, 4.262, 17.852], [-0.16, 0.377, 19.31], [-2.009, 2.67, 19.318], [-4.129, -1.006, 19.295], [-3.862, 4.976, 19.302], [-5.991, 1.307, 19.296], [-7.846, 3.604, 19.284], [-3.514, 7.189, 19.298], [-3.777, 1.213, 19.294], [-7.503, 5.816, 19.297], [-5.636, 3.517, 19.278], [-7.765, -0.178, 19.312], [-1.646, 4.884, 19.304]]}}, {"contact_face": "(010)", "contact_strains_percent": [-3.9, -4.8], "area_angstrom2": 61.6, "formula": "B56Cr56Ga56N64", "electron_barrier_eV": -0.27, "hole_barrier_eV": 3.43, "interface_energy_J_per_m2": 2.11, "rough_electron_barrier_at_the_opposite_face_eV": 0.95, "k_mesh": [6, 2, 1], "largest_force_eV_per_angstrom": 0.101, "relaxation_settled": true, "thickest_mixed_layer_angstrom": 0.0, "contact_atoms": 112, "contact_atoms_over_3.6_angstrom_from_the_semiconductors": 69, "structure_from_the_learned_potential": {"lattice_angstrom": [[0.0, 5.523, 0.0], [-11.159, -2.761, 0.0], [-4.551, -2.668, 35.986]], "species": ["Cr", "Cr", "Cr", "Cr", "Cr", "Cr", "Cr", "Cr", "B", "B", "B", "B", "B", "B", "B", "B", "B", "B", "B", "B", "B", "B", "B", "B", "Cr", "Cr", "Cr", "Cr", "Cr", "Cr", "Cr", "Cr", "N", "N", "N", "N", "N", "N", "N", "Ga", "Ga", "Ga", "Ga", "Ga", "Ga", "Ga", "N", "N", "N", "N", "N", "N", "N", "Ga", "Ga", "Ga", "Ga", "Ga", "Ga", "Ga", "N", "N", "N", "N", "N", "N", "N", "Ga", "Ga", "Ga", "Ga", "Ga", "Ga", "Ga", "N", "N", "N", "N", "N", "N", "N", "Ga", "Ga", "Ga", "Ga", "Ga", "Ga", "Ga", "N", "N", "N", "N", "N", "N", "N", "Ga", "Ga", "Ga", "Ga", "Ga", "Ga", "Ga", "N", "N", "N", "N", "N", "N", "N", "Ga", "Ga", "Ga", "Ga", "Ga", "Ga", "Ga", "N", "N", "N", "N", "N", "N", "N", "Ga", "Ga", "Ga", "Ga", "Ga", "Ga", "Ga", "N", "N", "N", "N", "N", "N", "N", "Ga", "Ga", "Ga", "Ga", "Ga", "Ga", "Ga", "N", "N", "N", "N", "N", "N", "N", "N", "B", "B", "B", "B", "B", "B", "B", "B", "Cr", "Cr", "Cr", "Cr", "Cr", "Cr", "Cr", "Cr", "Cr", "Cr", "Cr", "Cr", "Cr", "Cr", "Cr", "Cr", "B", "B", "B", "B", "B", "B", "B", "B", "B", "B", "B", "B", "B", "B", "B", "B", "Cr", "Cr", "Cr", "Cr", "Cr", "Cr", "Cr", "Cr", "Cr", "Cr", "Cr", "Cr", "Cr", "Cr", "Cr", "Cr", "B", "B", "B", "B", "B", "B", "B", "B", "B", "B", "B", "B", "B", "B", "B", "B", "Cr", "Cr", "Cr", "Cr", "Cr", "Cr", "Cr", "Cr"], "cartesian_positions_angstrom": [[-6.976, -1.328, -14.903], [-6.976, 1.433, -14.901], [-4.177, 1.433, -14.901], [-4.177, 4.195, -14.902], [-9.768, -1.333, -14.882], [-1.385, 1.428, -14.882], [-9.769, 1.437, -14.88], [-1.385, 4.198, -14.88], [-5.574, 0.051, -14.253], [-5.581, 2.812, -14.251], [-8.371, 0.051, -14.245], [-2.785, 2.812, -14.243], [-8.375, 2.81, -14.236], [-2.779, 0.05, -14.236], [0.002, 2.811, -14.214], [0.002, 0.049, -14.207], [-5.574, -1.331, -13.24], [-5.578, 1.429, -13.238], [-8.378, -1.312, -13.232], [-2.775, 1.449, -13.23], [-8.38, 1.408, -13.224], [-2.773, 4.17, -13.224], [0.003, 1.441, -13.196], [0.003, 4.176, -13.191], [-7.044, 2.815, -12.593], [-4.107, 0.05, -12.589], [-6.91, 0.047, -12.573], [-4.24, 2.812, -12.575], [-9.738, 0.044, -12.534], [-1.412, 2.806, -12.534], [-9.77, 2.814, -12.488], [-1.38, 0.051, -12.486], [-8.01, 2.767, -10.797], [-3.139, 0.006, -10.798], [0.004, 0.009, -10.792], [-6.4, -0.021, -10.702], [-4.747, 2.74, -10.701], [-9.586, -0.025, -10.638], [-1.562, 2.736, -10.637], [-6.368, 1.809, -10.071], [-4.779, -0.953, -10.07], [-7.991, -0.956, -10.044], [-3.157, 1.806, -10.044], [-11.154, -0.966, -10.025], [-9.571, 1.791, -10.027], [-1.578, 4.552, -10.026], [-4.772, -0.91, -8.13], [-6.382, 1.851, -8.13], [-1.588, 4.611, -8.103], [-9.565, 1.85, -8.103], [-7.969, -0.924, -8.103], [-3.185, 1.837, -8.102], [0.003, 1.833, -8.084], [-6.374, 0.005, -7.468], [-4.78, 2.766, -7.468], [-1.592, 2.758, -7.449], [-9.562, -0.002, -7.449], [-7.966, 2.765, -7.449], [-3.188, 0.004, -7.448], [-11.157, -2.758, -7.434], [-9.563, 0.001, -5.511], [-6.373, 0.002, -5.525], [-7.969, 2.76, -5.512], [-3.188, -0.001, -5.512], [-4.784, 2.763, -5.525], [0.001, -0.002, -5.503], [-1.594, 2.762, -5.511], [0.002, 1.843, -4.86], [-7.967, -0.919, -4.864], [-9.562, 1.84, -4.858], [-4.783, -0.921, -4.864], [-6.373, 1.841, -4.864], [-1.595, 4.602, -4.858], [-3.19, 1.843, -4.864], [0.0, 1.841, -2.917], [-7.971, -0.92, -2.917], [-9.565, 1.841, -2.917], [-4.783, -0.92, -2.917], [-6.377, 1.841, -2.917], [-1.594, 4.602, -2.917], [-3.188, 1.841, -2.917], [-9.565, 0.0, -2.277], [-6.377, 0.0, -2.277], [-7.971, 2.761, -2.277], [-3.188, 0.0, -2.277], [-4.783, 2.761, -2.277], [0.0, 0.0, -2.277], [-1.594, 2.761, -2.277], [-9.565, 0.0, -0.32], [-6.377, 0.0, -0.32], [-7.971, 2.761, -0.32], [-3.188, 0.0, -0.32], [-4.783, 2.761, -0.32], [0.0, 0.0, -0.32], [-1.594, 2.761, -0.32], [0.0, 1.841, 0.32], [-7.971, -0.92, 0.32], [-9.565, 1.841, 0.32], [-4.783, -0.92, 0.32], [-6.377, 1.841, 0.32], [-1.594, 4.602, 0.32], [-3.188, 1.841, 0.32], [0.0, 1.841, 2.277], [-7.971, -0.92, 2.277], [-9.565, 1.841, 2.277], [-4.783, -0.92, 2.277], [-6.377, 1.841, 2.277], [-1.594, 4.602, 2.277], [-3.188, 1.841, 2.277], [-9.565, 0.0, 2.917], [-6.377, 0.0, 2.917], [-7.971, 2.761, 2.917], [-3.188, 0.0, 2.917], [-4.783, 2.761, 2.917], [0.0, 0.0, 2.917], [-1.594, 2.761, 2.917], [-9.556, -0.003, 4.881], [-6.366, -0.0, 4.882], [-7.983, 2.76, 4.881], [-3.188, 0.005, 4.889], [-4.787, 2.757, 4.887], [-0.011, -0.0, 4.884], [-1.592, 2.758, 4.887], [0.009, 1.844, 5.496], [-7.956, -0.922, 5.487], [-9.58, 1.838, 5.488], [-4.774, -0.926, 5.498], [-6.389, 1.843, 5.492], [-1.602, 4.596, 5.5], [-3.189, 1.848, 5.514], [-3.192, 1.871, 7.496], [-6.426, 1.854, 7.463], [-11.118, -0.904, 7.467], [-7.924, -0.916, 7.46], [-9.614, 1.845, 7.462], [-1.611, 4.602, 7.484], [-4.763, -0.919, 7.48], [-1.551, 2.79, 8.132], [-4.84, 2.788, 8.116], [-9.5, 0.023, 8.068], [-8.038, 2.784, 8.062], [-6.339, 0.026, 8.049], [-0.037, 0.028, 8.048], [-3.187, 0.028, 8.055], [-5.982, 0.147, 10.025], [-0.333, 0.147, 10.029], [-3.157, 0.149, 10.045], [-8.65, 2.908, 10.014], [-8.826, 0.148, 10.013], [-5.826, 2.916, 10.029], [-0.479, 2.918, 10.036], [-3.141, 2.924, 10.096], [-5.93, 1.536, 10.681], [-0.384, 1.538, 10.684], [-8.735, -1.233, 10.678], [-8.741, 1.527, 10.678], [-3.154, 1.542, 10.697], [-5.924, -1.236, 10.689], [-0.39, 4.287, 10.694], [-3.154, 4.29, 10.717], [-1.758, 0.152, 11.568], [-4.553, 0.151, 11.566], [-10.124, 2.91, 11.548], [-7.349, 0.149, 11.546], [-7.319, 2.91, 11.553], [-10.152, 0.149, 11.557], [-4.54, 2.914, 11.6], [-1.77, 2.914, 11.607], [-8.733, -1.234, 13.083], [-8.733, 1.528, 13.083], [-5.943, 1.525, 13.097], [-5.943, -1.23, 13.097], [-0.364, 1.525, 13.1], [-0.364, 4.292, 13.101], [-3.153, 1.525, 13.114], [-3.154, 4.294, 13.115], [-7.342, 0.147, 13.778], [-10.125, 2.908, 13.78], [-4.552, 0.147, 13.794], [-1.757, 0.147, 13.796], [-7.34, 2.908, 13.778], [-10.128, 0.147, 13.78], [-4.551, 2.908, 13.801], [-1.758, 2.908, 13.804], [-10.126, 1.528, 14.803], [-1.758, 4.29, 14.819], [-4.552, 4.29, 14.818], [-7.341, -1.234, 14.802], [-10.126, -1.234, 14.803], [-1.758, 1.527, 14.818], [-4.552, 1.527, 14.817], [-7.341, 1.528, 14.802], [-0.36, 0.147, 15.458], [-3.155, 0.148, 15.465], [-5.948, 0.147, 15.458], [-8.733, 0.147, 15.45], [-0.361, 2.908, 15.457], [-3.155, 2.908, 15.464], [-5.947, 2.908, 15.457], [-8.733, 2.908, 15.45], [-10.127, 1.527, 17.106], [-1.76, 4.289, 17.112], [-4.549, 4.289, 17.113], [-7.337, -1.234, 17.107], [-10.127, -1.234, 17.106], [-1.76, 1.527, 17.112], [-4.549, 1.527, 17.113], [-7.337, 1.527, 17.107], [-0.365, 0.146, 17.756], [-3.156, 0.146, 17.763], [-5.943, 0.146, 17.761], [-8.732, 0.146, 17.754], [-0.364, 2.907, 17.756], [-3.156, 2.907, 17.762], [-5.944, 2.907, 17.76], [-8.732, 2.907, 17.754], [-0.365, 4.288, 18.788], [-3.156, 4.288, 18.796], [-5.943, -1.235, 18.794], [-8.732, -1.234, 18.787], [-0.365, 1.527, 18.788], [-3.156, 1.527, 18.796], [-5.943, 1.527, 18.795], [-8.732, 1.527, 18.786], [-1.763, 0.146, 19.443], [-4.549, 0.146, 19.452], [-7.334, 0.146, 19.442], [-10.125, 0.147, 19.436], [-1.759, 2.908, 19.442], [-4.549, 2.907, 19.447], [-7.338, 2.908, 19.441], [-10.13, 2.908, 19.436]]}, "structure_relaxed_in_r2scan": {"lattice_angstrom": [[0.0, 5.523, 0.0], [-11.159, -2.761, 0.0], [-4.55, -2.673, 36.004]], "species": ["Cr", "Cr", "Cr", "Cr", "Cr", "Cr", "Cr", "Cr", "B", "B", "B", "B", "B", "B", "B", "B", "B", "B", "B", "B", "B", "B", "B", "B", "Cr", "Cr", "Cr", "Cr", "Cr", "Cr", "Cr", "Cr", "N", "N", "N", "N", "N", "N", "N", "Ga", "Ga", "Ga", "Ga", "Ga", "Ga", "Ga", "N", "N", "N", "N", "N", "N", "N", "Ga", "Ga", "Ga", "Ga", "Ga", "Ga", "Ga", "N", "N", "N", "N", "N", "N", "N", "Ga", "Ga", "Ga", "Ga", "Ga", "Ga", "Ga", "N", "N", "N", "N", "N", "N", "N", "Ga", "Ga", "Ga", "Ga", "Ga", "Ga", "Ga", "N", "N", "N", "N", "N", "N", "N", "Ga", "Ga", "Ga", "Ga", "Ga", "Ga", "Ga", "N", "N", "N", "N", "N", "N", "N", "Ga", "Ga", "Ga", "Ga", "Ga", "Ga", "Ga", "N", "N", "N", "N", "N", "N", "N", "Ga", "Ga", "Ga", "Ga", "Ga", "Ga", "Ga", "N", "N", "N", "N", "N", "N", "N", "Ga", "Ga", "Ga", "Ga", "Ga", "Ga", "Ga", "N", "N", "N", "N", "N", "N", "N", "N", "B", "B", "B", "B", "B", "B", "B", "B", "Cr", "Cr", "Cr", "Cr", "Cr", "Cr", "Cr", "Cr", "Cr", "Cr", "Cr", "Cr", "Cr", "Cr", "Cr", "Cr", "B", "B", "B", "B", "B", "B", "B", "B", "B", "B", "B", "B", "B", "B", "B", "B", "Cr", "Cr", "Cr", "Cr", "Cr", "Cr", "Cr", "Cr", "Cr", "Cr", "Cr", "Cr", "Cr", "Cr", "Cr", "Cr", "B", "B", "B", "B", "B", "B", "B", "B", "B", "B", "B", "B", "B", "B", "B", "B", "Cr", "Cr", "Cr", "Cr", "Cr", "Cr", "Cr", "Cr"], "cartesian_positions_angstrom": [[-6.97, -1.32, -14.913], [-6.972, 1.444, -14.913], [-4.182, 1.441, -14.913], [-4.181, 4.206, -14.913], [-9.76, -1.324, -14.905], [-1.394, 1.438, -14.906], [-9.761, 1.447, -14.907], [-1.392, 4.209, -14.907], [-5.57, 0.06, -14.23], [-5.582, 2.821, -14.23], [-8.361, 0.062, -14.232], [-2.792, 2.823, -14.232], [-8.371, 2.821, -14.215], [-2.781, 0.06, -14.216], [0.003, 2.823, -14.243], [0.003, 0.06, -14.23], [-5.576, -1.322, -13.224], [-5.577, 1.439, -13.224], [-8.375, -1.306, -13.223], [-2.778, 1.455, -13.222], [-8.375, 1.425, -13.218], [-2.777, 4.186, -13.219], [0.003, 1.466, -13.226], [0.003, 4.176, -13.223], [-7.049, 2.822, -12.584], [-4.104, 0.061, -12.584], [-6.91, 0.057, -12.594], [-4.243, 2.818, -12.594], [-9.744, 0.054, -12.583], [-1.41, 2.815, -12.583], [-9.822, 2.822, -12.542], [-1.329, 0.062, -12.542], [-7.961, 2.768, -10.735], [-3.198, 0.006, -10.734], [0.0, 0.011, -10.767], [-6.428, -0.018, -10.652], [-4.73, 2.744, -10.652], [-9.59, -0.035, -10.635], [-1.568, 2.727, -10.635], [-6.35, 1.812, -10.065], [-4.809, -0.95, -10.064], [-7.998, -0.947, -10.038], [-3.16, 1.814, -10.038], [-11.159, -0.954, -10.033], [-9.557, 1.794, -10.064], [-1.601, 4.556, -10.064], [-4.781, -0.914, -8.101], [-6.378, 1.847, -8.102], [-1.593, 4.605, -8.109], [-9.566, 1.844, -8.11], [-7.976, -0.926, -8.076], [-3.183, 1.835, -8.076], [0.0, 1.831, -8.071], [-6.379, 0.002, -7.468], [-4.78, 2.763, -7.468], [-1.592, 2.759, -7.459], [-9.567, -0.002, -7.459], [-7.971, 2.759, -7.46], [-3.188, -0.002, -7.46], [-11.159, -2.766, -7.457], [-9.565, 0.002, -5.502], [-6.376, 0.001, -5.508], [-7.972, 2.758, -5.503], [-3.187, -0.003, -5.503], [-4.784, 2.762, -5.508], [0.0, -0.004, -5.502], [-1.594, 2.764, -5.502], [0.0, 1.84, -4.875], [-7.97, -0.92, -4.876], [-9.565, 1.84, -4.87], [-4.783, -0.921, -4.875], [-6.376, 1.84, -4.875], [-1.594, 4.601, -4.87], [-3.189, 1.841, -4.876], [0.0, 1.841, -2.917], [-7.971, -0.92, -2.917], [-9.565, 1.841, -2.917], [-4.783, -0.92, -2.917], [-6.377, 1.841, -2.917], [-1.594, 4.602, -2.917], [-3.188, 1.841, -2.917], [-9.565, 0.0, -2.277], [-6.377, 0.0, -2.277], [-7.971, 2.761, -2.277], [-3.188, 0.0, -2.277], [-4.783, 2.761, -2.277], [0.0, 0.0, -2.277], [-1.594, 2.761, -2.277], [-9.565, 0.0, -0.32], [-6.377, 0.0, -0.32], [-7.971, 2.761, -0.32], [-3.188, 0.0, -0.32], [-4.783, 2.761, -0.32], [0.0, 0.0, -0.32], [-1.594, 2.761, -0.32], [0.0, 1.841, 0.32], [-7.971, -0.92, 0.32], [-9.565, 1.841, 0.32], [-4.783, -0.92, 0.32], [-6.377, 1.841, 0.32], [-1.594, 4.602, 0.32], [-3.188, 1.841, 0.32], [0.0, 1.841, 2.277], [-7.971, -0.92, 2.277], [-9.565, 1.841, 2.277], [-4.783, -0.92, 2.277], [-6.377, 1.841, 2.277], [-1.594, 4.602, 2.277], [-3.188, 1.841, 2.277], [-9.565, 0.0, 2.917], [-6.377, 0.0, 2.917], [-7.971, 2.761, 2.917], [-3.188, 0.0, 2.917], [-4.783, 2.761, 2.917], [0.0, 0.0, 2.917], [-1.594, 2.761, 2.917], [-9.557, -0.002, 4.876], [-6.367, -0.0, 4.877], [-7.981, 2.759, 4.875], [-3.187, 0.003, 4.883], [-4.786, 2.757, 4.881], [-0.01, 0.0, 4.878], [-1.593, 2.757, 4.881], [0.007, 1.844, 5.506], [-7.958, -0.922, 5.493], [-9.579, 1.838, 5.493], [-4.774, -0.928, 5.503], [-6.387, 1.843, 5.501], [-1.601, 4.593, 5.506], [-3.189, 1.847, 5.522], [-3.193, 1.873, 7.49], [-6.42, 1.86, 7.46], [-11.122, -0.898, 7.466], [-7.928, -0.912, 7.455], [-9.606, 1.849, 7.456], [-1.608, 4.608, 7.476], [-4.764, -0.914, 7.472], [-1.562, 2.803, 8.175], [-4.828, 2.799, 8.153], [-9.507, 0.03, 8.089], [-8.028, 2.791, 8.082], [-6.342, 0.032, 8.061], [-0.03, 0.033, 8.059], [-3.186, 0.033, 8.067], [-5.979, 0.148, 10.004], [-0.333, 0.149, 10.007], [-3.154, 0.152, 10.027], [-8.649, 2.908, 9.992], [-8.824, 0.148, 9.99], [-5.825, 2.916, 9.995], [-0.473, 2.918, 10.002], [-3.135, 2.927, 10.05], [-5.926, 1.536, 10.655], [-0.378, 1.539, 10.656], [-8.729, -1.233, 10.656], [-8.74, 1.527, 10.658], [-3.149, 1.546, 10.672], [-5.918, -1.236, 10.664], [-0.385, 4.287, 10.668], [-3.148, 4.29, 10.692], [-1.752, 0.154, 11.547], [-4.55, 0.153, 11.544], [-10.128, 2.911, 11.531], [-7.34, 0.149, 11.53], [-7.314, 2.91, 11.538], [-10.152, 0.149, 11.542], [-4.537, 2.913, 11.578], [-1.761, 2.914, 11.585], [-8.733, -1.231, 13.069], [-8.733, 1.531, 13.069], [-5.942, 1.528, 13.084], [-5.942, -1.227, 13.084], [-0.361, 1.527, 13.089], [-0.361, 4.297, 13.089], [-3.151, 1.528, 13.1], [-3.151, 4.298, 13.101], [-7.341, 0.15, 13.77], [-10.122, 2.912, 13.773], [-4.549, 0.151, 13.784], [-1.755, 0.151, 13.786], [-7.336, 2.912, 13.771], [-10.127, 0.15, 13.774], [-4.547, 2.912, 13.788], [-1.757, 2.913, 13.792], [-10.124, 1.531, 14.805], [-1.756, 4.294, 14.818], [-4.549, 4.294, 14.816], [-7.338, -1.23, 14.803], [-10.124, -1.23, 14.806], [-1.756, 1.53, 14.818], [-4.549, 1.53, 14.815], [-7.338, 1.531, 14.803], [-0.358, 0.151, 15.453], [-3.153, 0.151, 15.46], [-5.945, 0.151, 15.45], [-8.732, 0.151, 15.446], [-0.36, 2.912, 15.452], [-3.153, 2.912, 15.46], [-5.944, 2.912, 15.451], [-8.73, 2.912, 15.446], [-10.126, 1.531, 17.117], [-1.756, 4.292, 17.122], [-4.548, 4.291, 17.12], [-7.338, -1.231, 17.116], [-10.126, -1.231, 17.116], [-1.756, 1.531, 17.121], [-4.548, 1.532, 17.119], [-7.337, 1.531, 17.116], [-0.361, 0.15, 17.766], [-3.153, 0.15, 17.768], [-5.942, 0.15, 17.765], [-8.731, 0.15, 17.763], [-0.36, 2.912, 17.766], [-3.152, 2.912, 17.77], [-5.943, 2.912, 17.768], [-8.732, 2.912, 17.764], [-0.361, 4.292, 18.798], [-3.152, 4.292, 18.802], [-5.943, -1.231, 18.8], [-8.731, -1.231, 18.796], [-0.361, 1.531, 18.798], [-3.152, 1.532, 18.802], [-5.943, 1.532, 18.8], [-8.732, 1.531, 18.796], [-1.758, 0.151, 19.465], [-4.548, 0.152, 19.461], [-7.336, 0.15, 19.464], [-10.119, 0.15, 19.468], [-1.751, 2.911, 19.472], [-4.548, 2.912, 19.472], [-7.343, 2.911, 19.471], [-10.132, 2.911, 19.468]]}}, {"contact_face": "(021)", "contact_strains_percent": [-1.6, -4.9], "area_angstrom2": 52.8, "formula": "B44Cr40Ga48N55", "electron_barrier_eV": 0.95, "hole_barrier_eV": 2.21, "interface_energy_J_per_m2": 2.54, "rough_electron_barrier_at_the_opposite_face_eV": -0.28, "depth_of_the_deepest_atom_whose_bonding_differs_from_the_bulks_angstrom": 5.2, "k_mesh": [6, 4, 1], "largest_force_eV_per_angstrom": 0.052, "relaxation_settled": true, "thickest_mixed_layer_angstrom": 0.7, "contact_atoms": 84, "contact_atoms_over_3.6_angstrom_from_the_semiconductors": 45, "structure_from_the_learned_potential": {"lattice_angstrom": [[0.0, 5.523, 0.0], [-9.565, 0.0, 0.0], [0.544, -2.084, 35.022]], "species": ["B", "B", "B", "B", "B", "B", "B", "B", "Cr", "Cr", "Cr", "Cr", "Cr", "Cr", "Cr", "Cr", "B", "B", "N", "B", "B", "B", "B", "B", "B", "N", "N", "N", "N", "N", "N", "Ga", "Ga", "Ga", "Ga", "Ga", "Ga", "N", "N", "N", "N", "N", "N", "Ga", "Ga", "Ga", "Ga", "Ga", "Ga", "N", "N", "N", "N", "N", "N", "Ga", "Ga", "Ga", "Ga", "Ga", "Ga", "N", "N", "N", "N", "N", "N", "Ga", "Ga", "Ga", "Ga", "Ga", "Ga", "N", "N", "N", "N", "N", "N", "Ga", "Ga", "Ga", "Ga", "Ga", "Ga", "N", "N", "N", "N", "N", "N", "Ga", "Ga", "Ga", "Ga", "Ga", "Ga", "N", "N", "N", "N", "N", "N", "Ga", "Ga", "Ga", "Ga", "Ga", "Ga", "N", "N", "N", "N", "Ga", "N", "Ga", "Ga", "Ga", "Ga", "Ga", "N", "B", "N", "N", "N", "N", "N", "N", "B", "B", "B", "Cr", "Cr", "Cr", "Cr", "Cr", "Cr", "Cr", "Cr", "B", "B", "B", "B", "B", "B", "B", "B", "Cr", "Cr", "Cr", "Cr", "Cr", "Cr", "Cr", "Cr", "B", "B", "B", "B", "B", "B", "B", "B", "Cr", "Cr", "Cr", "Cr", "Cr", "Cr", "Cr", "Cr", "B", "B", "B", "B", "B", "B", "B", "B", "Cr", "Cr", "Cr", "Cr", "Cr", "Cr", "Cr", "Cr"], "cartesian_positions_angstrom": [[-9.53, 3.497, -15.378], [-4.735, 4.952, -15.345], [-9.495, 0.787, -15.323], [-4.691, 2.146, -15.317], [-1.601, 0.776, -14.738], [-1.613, 3.501, -14.736], [-6.342, 2.13, -14.727], [-6.375, 4.96, -14.721], [-7.69, 3.544, -14.092], [-2.971, 4.917, -14.078], [-7.739, 0.802, -13.877], [-4.981, 3.555, -13.844], [-0.203, 4.861, -13.829], [-2.963, 2.155, -13.806], [-5.002, 0.773, -13.696], [-0.267, 2.138, -13.711], [-1.672, 0.604, -12.949], [-6.44, 2.232, -12.94], [-8.973, 3.571, -12.705], [-6.197, 0.346, -12.185], [-3.285, 0.432, -12.222], [-4.763, 2.35, -12.169], [-0.122, 0.549, -12.155], [-1.648, 2.143, -12.12], [-8.003, 2.693, -12.096], [-6.386, 0.023, -10.782], [-3.237, 0.046, -10.76], [-1.6, 2.702, -10.742], [-9.554, 0.114, -10.724], [-4.744, 2.686, -10.697], [-7.927, 2.738, -10.606], [-1.606, 4.61, -10.188], [-4.778, 4.568, -10.138], [-7.995, 4.638, -10.101], [-6.348, 1.843, -9.97], [0.004, 1.895, -9.943], [-3.175, 1.836, -9.957], [-1.593, 4.596, -8.206], [-4.787, 4.588, -8.177], [-7.97, 4.614, -8.155], [-6.367, 1.833, -8.069], [0.001, 1.858, -8.049], [-3.179, 1.839, -8.059], [-3.185, 5.499, -7.473], [-0.009, 5.514, -7.466], [-6.37, 5.506, -7.452], [-7.96, 2.781, -7.432], [-4.777, 2.771, -7.43], [-1.594, 2.788, -7.43], [-6.374, -0.006, -5.52], [-7.966, 2.767, -5.506], [-3.187, -0.008, -5.533], [-4.781, 2.765, -5.506], [-0.003, -0.005, -5.528], [-1.594, 2.77, -5.506], [-7.972, 4.606, -4.856], [0.002, 1.84, -4.863], [-4.779, 4.604, -4.854], [-6.374, 1.839, -4.859], [-1.594, 4.607, -4.853], [-3.186, 1.837, -4.862], [-7.971, 4.602, -2.917], [0.0, 1.841, -2.917], [-4.783, 4.602, -2.917], [-6.377, 1.841, -2.917], [-1.594, 4.602, -2.917], [-3.188, 1.841, -2.917], [-6.377, 0.0, -2.277], [-7.971, 2.761, -2.277], [-3.188, 0.0, -2.277], [-4.783, 2.761, -2.277], [0.0, 0.0, -2.277], [-1.594, 2.761, -2.277], [-6.377, 0.0, -0.32], [-7.971, 2.761, -0.32], [-3.188, 0.0, -0.32], [-4.783, 2.761, -0.32], [0.0, 0.0, -0.32], [-1.594, 2.761, -0.32], [-7.971, 4.602, 0.32], [0.0, 1.841, 0.32], [-4.783, 4.602, 0.32], [-6.377, 1.841, 0.32], [-1.594, 4.602, 0.32], [-3.188, 1.841, 0.32], [-7.971, 4.602, 2.277], [0.0, 1.841, 2.277], [-4.783, 4.602, 2.277], [-6.377, 1.841, 2.277], [-1.594, 4.602, 2.277], [-3.188, 1.841, 2.277], [-6.377, 0.0, 2.917], [-7.971, 2.761, 2.917], [-3.188, 0.0, 2.917], [-4.783, 2.761, 2.917], [0.0, 0.0, 2.917], [-1.594, 2.761, 2.917], [-6.352, 0.008, 4.894], [-8.035, 2.808, 4.823], [-3.177, -0.02, 4.92], [-4.765, 2.74, 4.909], [-0.012, -0.001, 4.903], [-1.601, 2.758, 4.886], [-7.962, 4.644, 5.487], [-0.028, 1.836, 5.502], [-4.772, 4.58, 5.53], [-6.416, 1.876, 5.466], [-1.586, 4.572, 5.565], [-3.151, 1.82, 5.544], [-4.717, 4.505, 7.54], [-9.396, 1.794, 7.482], [-2.967, 1.786, 7.52], [-7.874, 4.523, 7.502], [-7.624, 2.571, 7.52], [-1.541, 4.533, 7.566], [-6.306, 5.294, 8.244], [-3.124, -0.029, 8.142], [0.064, -0.047, 8.127], [-4.447, 2.732, 8.234], [-1.343, 2.727, 8.33], [-6.061, 1.682, 8.495], [-6.503, 1.668, 9.861], [0.012, 0.061, 10.02], [-3.634, 0.073, 10.093], [-3.829, 2.847, 10.12], [-1.061, 2.801, 10.276], [-6.869, 0.231, 10.335], [-6.812, 2.812, 10.62], [-3.743, 1.442, 10.751], [-3.756, 4.232, 10.755], [-8.33, 0.066, 10.754], [-0.41, 4.222, 11.463], [-0.4, 1.424, 11.487], [-5.212, 0.077, 11.66], [-5.163, 2.82, 11.68], [-2.404, 2.832, 11.688], [-7.251, 4.153, 11.883], [-2.48, 0.068, 11.896], [-7.288, 1.496, 12.004], [-3.834, 4.191, 12.57], [-3.824, 1.471, 12.572], [-8.68, 2.844, 12.565], [-8.615, 0.044, 12.572], [-0.691, 0.06, 13.128], [-0.713, 2.831, 13.147], [-5.492, 4.209, 13.2], [-5.475, 1.452, 13.216], [-2.065, 1.455, 13.924], [-2.069, 4.203, 13.929], [-6.858, 0.069, 14.018], [-6.862, 2.837, 14.034], [-4.191, 2.833, 14.197], [-4.175, 0.069, 14.161], [-8.958, 4.209, 14.14], [-8.965, 1.452, 14.132], [-0.755, 2.829, 14.943], [-0.757, 0.068, 14.934], [-5.531, 4.221, 14.986], [-5.533, 1.444, 14.988], [-2.41, 2.83, 15.523], [-2.407, 0.07, 15.518], [-7.196, 4.217, 15.562], [-7.198, 1.447, 15.559], [-8.556, 2.831, 16.333], [-8.559, 0.068, 16.335], [-3.764, 4.214, 16.334], [-3.764, 1.45, 16.331], [-5.876, 2.833, 16.543], [-5.879, 0.072, 16.552], [-1.095, 4.212, 16.513], [-1.099, 1.449, 16.512], [-2.452, 2.831, 17.322], [-2.452, 0.07, 17.318], [-7.244, 4.209, 17.335], [-7.243, 1.454, 17.335], [-4.106, 2.837, 17.9], [-4.104, 0.069, 17.909], [-8.898, 4.212, 17.907], [-8.901, 1.445, 17.89], [-0.688, 2.825, 18.693], [-0.699, 0.06, 18.692], [-5.473, 4.22, 18.693], [-5.46, 1.457, 18.691], [-7.588, 2.832, 18.904], [-7.56, 0.07, 18.903], [-2.781, 4.213, 18.901], [-2.8, 1.446, 18.882]]}, "structure_relaxed_in_r2scan": {"lattice_angstrom": [[0.0, 5.523, 0.0], [-9.565, 0.0, 0.0], [0.512, -2.117, 35.019]], "species": ["B", "B", "B", "B", "B", "B", "B", "B", "Cr", "Cr", "Cr", "Cr", "Cr", "Cr", "Cr", "Cr", "B", "B", "N", "B", "B", "B", "B", "B", "B", "N", "N", "N", "N", "N", "N", "Ga", "Ga", "Ga", "Ga", "Ga", "Ga", "N", "N", "N", "N", "N", "N", "Ga", "Ga", "Ga", "Ga", "Ga", "Ga", "N", "N", "N", "N", "N", "N", "Ga", "Ga", "Ga", "Ga", "Ga", "Ga", "N", "N", "N", "N", "N", "N", "Ga", "Ga", "Ga", "Ga", "Ga", "Ga", "N", "N", "N", "N", "N", "N", "Ga", "Ga", "Ga", "Ga", "Ga", "Ga", "N", "N", "N", "N", "N", "N", "Ga", "Ga", "Ga", "Ga", "Ga", "Ga", "N", "N", "N", "N", "N", "N", "Ga", "Ga", "Ga", "Ga", "Ga", "Ga", "N", "N", "N", "N", "Ga", "N", "Ga", "Ga", "Ga", "Ga", "Ga", "N", "B", "N", "N", "N", "N", "N", "N", "B", "B", "B", "Cr", "Cr", "Cr", "Cr", "Cr", "Cr", "Cr", "Cr", "B", "B", "B", "B", "B", "B", "B", "B", "Cr", "Cr", "Cr", "Cr", "Cr", "Cr", "Cr", "Cr", "B", "B", "B", "B", "B", "B", "B", "B", "Cr", "Cr", "Cr", "Cr", "Cr", "Cr", "Cr", "Cr", "B", "B", "B", "B", "B", "B", "B", "B", "Cr", "Cr", "Cr", "Cr", "Cr", "Cr", "Cr", "Cr"], "cartesian_positions_angstrom": [[-9.534, 3.539, -15.343], [-4.714, 4.972, -15.294], [-9.486, 0.818, -15.294], [-4.687, 2.188, -15.283], [-1.589, 0.809, -14.696], [-1.619, 3.546, -14.711], [-6.339, 2.164, -14.702], [-6.358, 4.985, -14.664], [-7.696, 3.57, -14.041], [-2.943, 4.959, -14.01], [-7.752, 0.826, -13.771], [-4.996, 3.572, -13.801], [-0.199, 4.897, -13.799], [-2.948, 2.211, -13.742], [-5.001, 0.83, -13.678], [-0.238, 2.176, -13.693], [-1.632, 0.675, -12.907], [-6.408, 2.238, -12.923], [-9.004, 3.595, -12.644], [-6.367, 0.289, -12.258], [-3.277, 0.428, -12.225], [-4.69, 2.391, -12.156], [-0.027, 0.494, -12.146], [-1.728, 2.277, -12.114], [-8.069, 2.652, -12.094], [-6.393, -0.005, -10.79], [-3.228, 0.069, -10.736], [-1.61, 2.723, -10.697], [-9.552, 0.116, -10.688], [-4.751, 2.686, -10.674], [-7.934, 2.714, -10.588], [-1.61, 4.629, -10.19], [-4.786, 4.58, -10.173], [-7.986, 4.618, -10.12], [-6.35, 1.807, -9.994], [-0.002, 1.894, -9.938], [-3.186, 1.842, -9.939], [-1.596, 4.601, -8.182], [-4.787, 4.591, -8.172], [-7.972, 4.608, -8.142], [-6.369, 1.829, -8.068], [-0.004, 1.858, -8.029], [-3.182, 1.843, -8.031], [-3.191, 5.498, -7.479], [-0.008, 5.512, -7.473], [-6.372, 5.502, -7.467], [-7.96, 2.776, -7.446], [-4.785, 2.773, -7.445], [-1.595, 2.79, -7.431], [-6.375, -0.006, -5.517], [-7.966, 2.765, -5.503], [-3.189, -0.009, -5.523], [-4.784, 2.765, -5.503], [-0.003, -0.006, -5.52], [-1.595, 2.77, -5.494], [-7.972, 4.604, -4.863], [0.002, 1.84, -4.869], [-4.782, 4.602, -4.861], [-6.376, 1.838, -4.866], [-1.595, 4.607, -4.858], [-3.189, 1.838, -4.87], [-7.971, 4.602, -2.917], [0.0, 1.841, -2.917], [-4.783, 4.602, -2.917], [-6.377, 1.841, -2.917], [-1.594, 4.602, -2.917], [-3.188, 1.841, -2.917], [-6.377, 0.0, -2.277], [-7.971, 2.761, -2.277], [-3.188, 0.0, -2.277], [-4.783, 2.761, -2.277], [0.0, 0.0, -2.277], [-1.594, 2.761, -2.277], [-6.377, 0.0, -0.32], [-7.971, 2.761, -0.32], [-3.188, 0.0, -0.32], [-4.783, 2.761, -0.32], [0.0, 0.0, -0.32], [-1.594, 2.761, -0.32], [-7.971, 4.602, 0.32], [0.0, 1.841, 0.32], [-4.783, 4.602, 0.32], [-6.377, 1.841, 0.32], [-1.594, 4.602, 0.32], [-3.188, 1.841, 0.32], [-7.971, 4.602, 2.277], [0.0, 1.841, 2.277], [-4.783, 4.602, 2.277], [-6.377, 1.841, 2.277], [-1.594, 4.602, 2.277], [-3.188, 1.841, 2.277], [-6.377, 0.0, 2.917], [-7.971, 2.761, 2.917], [-3.188, 0.0, 2.917], [-4.783, 2.761, 2.917], [0.0, 0.0, 2.917], [-1.594, 2.761, 2.917], [-6.351, 0.001, 4.868], [-8.046, 2.814, 4.782], [-3.174, -0.022, 4.906], [-4.757, 2.742, 4.879], [-0.004, -0.001, 4.892], [-1.593, 2.757, 4.877], [-7.95, 4.625, 5.496], [-0.003, 1.841, 5.512], [-4.778, 4.575, 5.53], [-6.426, 1.881, 5.513], [-1.578, 4.574, 5.566], [-3.152, 1.824, 5.546], [-4.71, 4.513, 7.541], [-9.387, 1.795, 7.484], [-2.966, 1.792, 7.518], [-7.874, 4.518, 7.505], [-7.556, 2.536, 7.529], [-1.53, 4.539, 7.557], [-6.313, 5.322, 8.243], [-3.115, -0.026, 8.143], [0.076, -0.045, 8.146], [-4.456, 2.732, 8.245], [-1.318, 2.731, 8.334], [-6.045, 1.688, 8.596], [-6.462, 1.664, 9.966], [-0.023, 0.07, 10.046], [-3.614, 0.084, 10.089], [-3.82, 2.864, 10.127], [-1.047, 2.808, 10.284], [-6.888, 0.194, 10.374], [-6.83, 2.829, 10.659], [-3.742, 1.455, 10.743], [-3.756, 4.241, 10.749], [-8.355, 0.055, 10.742], [-0.42, 4.21, 11.513], [-0.428, 1.444, 11.522], [-5.195, 0.081, 11.652], [-5.153, 2.824, 11.694], [-2.42, 2.84, 11.696], [-7.238, 4.182, 11.902], [-2.509, 0.077, 11.909], [-7.278, 1.484, 12.023], [-3.841, 4.203, 12.592], [-3.836, 1.474, 12.599], [-8.685, 2.844, 12.574], [-8.635, 0.054, 12.563], [-0.71, 0.066, 13.15], [-0.708, 2.833, 13.183], [-5.497, 4.213, 13.217], [-5.485, 1.455, 13.229], [-2.074, 1.461, 13.932], [-2.076, 4.209, 13.931], [-6.879, 0.077, 14.075], [-6.879, 2.843, 14.074], [-4.205, 2.838, 14.243], [-4.193, 0.074, 14.202], [-8.96, 4.215, 14.129], [-8.961, 1.447, 14.12], [-0.764, 2.831, 14.975], [-0.762, 0.073, 14.961], [-5.551, 4.224, 15.011], [-5.554, 1.451, 15.015], [-2.416, 2.834, 15.554], [-2.418, 0.071, 15.544], [-7.211, 4.216, 15.607], [-7.209, 1.456, 15.603], [-8.575, 2.836, 16.374], [-8.573, 0.069, 16.381], [-3.782, 4.215, 16.375], [-3.782, 1.451, 16.37], [-5.884, 2.837, 16.565], [-5.885, 0.074, 16.583], [-1.115, 4.218, 16.542], [-1.12, 1.448, 16.542], [-2.474, 2.838, 17.361], [-2.471, 0.071, 17.352], [-7.258, 4.212, 17.376], [-7.259, 1.456, 17.382], [-4.121, 2.84, 17.942], [-4.119, 0.072, 17.95], [-8.915, 4.212, 17.94], [-8.916, 1.451, 17.923], [-0.709, 2.83, 18.736], [-0.712, 0.062, 18.738], [-5.493, 4.22, 18.74], [-5.481, 1.464, 18.719], [-7.593, 2.837, 18.969], [-7.586, 0.081, 18.961], [-2.805, 4.208, 18.941], [-2.813, 1.445, 18.91]]}}, {"contact_face": "(021)", "contact_strains_percent": [-0.8, -5.7], "area_angstrom2": 52.8, "formula": "B43Cr47Ga48N52", "electron_barrier_eV": 0.81, "hole_barrier_eV": 2.34, "interface_energy_J_per_m2": 2.7, "rough_electron_barrier_at_the_opposite_face_eV": 0.55, "k_mesh": [4, 4, 1], "largest_force_eV_per_angstrom": 0.147, "relaxation_settled": true, "thickest_mixed_layer_angstrom": 0.0, "contact_atoms": 90, "contact_atoms_over_3.6_angstrom_from_the_semiconductors": 58, "structure_from_the_learned_potential": {"lattice_angstrom": [[-6.377, 0.0, 0.0], [1.594, -8.284, 0.0], [-0.958, 0.691, 35.551]], "species": ["Cr", "Cr", "Cr", "Cr", "Cr", "Cr", "Cr", "Cr", "B", "B", "B", "B", "B", "B", "B", "B", "Cr", "Cr", "Cr", "Cr", "Cr", "Cr", "Cr", "N", "N", "N", "N", "N", "N", "Ga", "Ga", "Ga", "Ga", "Ga", "Ga", "N", "N", "N", "N", "N", "N", "Ga", "Ga", "Ga", "Ga", "Ga", "Ga", "N", "N", "N", "N", "N", "N", "Ga", "Ga", "Ga", "Ga", "Ga", "Ga", "N", "N", "N", "N", "N", "N", "Ga", "Ga", "Ga", "Ga", "Ga", "Ga", "N", "N", "N", "N", "N", "N", "Ga", "Ga", "Ga", "Ga", "Ga", "Ga", "N", "N", "N", "N", "N", "N", "Ga", "Ga", "Ga", "Ga", "Ga", "Ga", "N", "N", "N", "N", "N", "N", "Ga", "Ga", "Ga", "Ga", "Ga", "Ga", "N", "N", "N", "N", "N", "N", "Ga", "Ga", "Ga", "Ga", "Ga", "Ga", "N", "N", "N", "N", "B", "B", "B", "Cr", "Cr", "Cr", "Cr", "Cr", "Cr", "Cr", "Cr", "B", "B", "B", "B", "B", "B", "B", "B", "Cr", "Cr", "Cr", "Cr", "Cr", "Cr", "Cr", "Cr", "B", "B", "B", "B", "B", "B", "B", "B", "Cr", "Cr", "Cr", "Cr", "Cr", "Cr", "Cr", "Cr", "B", "B", "B", "B", "B", "B", "B", "B", "Cr", "Cr", "Cr", "Cr", "Cr", "Cr", "Cr", "Cr", "B", "B", "B", "B", "B", "B", "B", "B"], "cartesian_positions_angstrom": [[-4.495, -7.462, -14.948], [-0.108, -5.399, -14.931], [-4.099, -1.237, -14.94], [-2.112, -3.302, -14.916], [-1.988, -7.13, -14.78], [-1.604, -0.922, -14.77], [0.408, -2.987, -14.741], [-3.991, -5.063, -14.737], [-6.028, -1.066, -13.978], [-0.025, -7.294, -13.951], [-2.047, -5.166, -13.913], [-3.987, -3.183, -13.881], [-0.83, -4.093, -13.405], [-2.868, -2.01, -13.369], [1.201, -6.209, -13.361], [-3.253, -8.217, -13.354], [-3.24, -6.252, -12.592], [-2.938, -0.103, -12.605], [-1.029, -2.258, -12.543], [-5.365, -4.291, -12.548], [-4.867, -1.942, -12.537], [-0.737, -6.021, -12.53], [1.191, -8.196, -12.473], [-4.777, -2.83, -10.804], [-3.189, -5.562, -10.777], [-0.004, -5.469, -10.774], [-1.537, -2.714, -10.735], [-3.188, -0.03, -10.633], [1.565, -8.257, -10.59], [-3.137, -3.687, -10.187], [-4.812, -6.402, -10.046], [-4.796, -0.896, -10.019], [-0.018, -3.662, -10.024], [-1.619, -6.469, -10.02], [-1.614, -0.919, -9.981], [-3.173, -3.682, -8.193], [-4.784, -6.427, -8.107], [-4.786, -0.933, -8.097], [0.009, -3.682, -8.104], [-1.588, -6.436, -8.101], [-1.598, -0.925, -8.056], [-4.758, -2.775, -7.467], [-3.189, -5.5, -7.467], [1.595, -8.277, -7.445], [-1.6, -2.772, -7.452], [-3.193, -0.001, -7.434], [0.005, -5.518, -7.438], [-3.187, -5.517, -5.525], [-4.775, -2.766, -5.525], [0.0, -5.522, -5.508], [-1.595, -2.767, -5.515], [-3.192, 0.003, -5.504], [0.003, 0.003, -5.509], [-4.778, -6.441, -4.86], [0.004, -3.679, -4.861], [-1.596, -6.439, -4.859], [-3.186, -3.682, -4.857], [-4.782, -0.924, -4.86], [-1.593, -0.921, -4.862], [-4.783, -6.443, -2.917], [0.0, -3.682, -2.917], [-1.594, -6.443, -2.917], [-3.188, -3.682, -2.917], [-4.783, -0.92, -2.917], [-1.594, -0.92, -2.917], [-3.188, -5.522, -2.277], [-4.783, -2.761, -2.277], [0.0, -5.522, -2.277], [-1.594, -2.761, -2.277], [-3.188, 0.0, -2.277], [0.0, 0.0, -2.277], [-3.188, -5.522, -0.32], [-4.783, -2.761, -0.32], [0.0, -5.522, -0.32], [-1.594, -2.761, -0.32], [-3.188, 0.0, -0.32], [0.0, 0.0, -0.32], [-4.783, -6.443, 0.32], [0.0, -3.682, 0.32], [-1.594, -6.443, 0.32], [-3.188, -3.682, 0.32], [-4.783, -0.92, 0.32], [-1.594, -0.92, 0.32], [-4.783, -6.443, 2.277], [0.0, -3.682, 2.277], [-1.594, -6.443, 2.277], [-3.188, -3.682, 2.277], [-4.783, -0.92, 2.277], [-1.594, -0.92, 2.277], [-3.188, -5.522, 2.917], [-4.783, -2.761, 2.917], [0.0, -5.522, 2.917], [-1.594, -2.761, 2.917], [-3.188, 0.0, 2.917], [0.0, 0.0, 2.917], [-3.192, -5.521, 4.862], [-4.784, -2.777, 4.897], [-0.013, -5.52, 4.892], [-1.595, -2.754, 4.876], [-3.202, -0.006, 4.87], [0.022, 0.008, 4.877], [-4.778, -6.429, 5.499], [-0.017, -3.674, 5.529], [-1.617, -6.452, 5.487], [-3.174, -3.695, 5.507], [-4.777, -0.942, 5.527], [-1.587, -0.898, 5.465], [-1.584, -0.848, 7.388], [-3.14, -3.728, 7.466], [-1.654, -6.471, 7.443], [-4.787, -6.411, 7.457], [-4.774, -0.989, 7.527], [-0.052, -3.67, 7.532], [-3.194, -5.554, 8.189], [-3.191, 0.004, 8.11], [-0.066, -5.564, 8.024], [-4.778, -8.268, 8.047], [-1.636, -2.665, 8.084], [-4.752, -2.872, 8.111], [-2.115, -1.866, 9.809], [-4.518, -3.741, 9.902], [-0.129, -5.742, 9.973], [-4.574, -8.002, 9.981], [-2.974, -0.735, 10.188], [-3.553, -6.956, 10.277], [-5.474, -4.78, 10.427], [-1.446, -7.039, 11.062], [-1.05, -0.873, 11.181], [-3.434, -4.961, 11.199], [-2.995, -2.64, 11.295], [-5.421, -2.896, 11.36], [1.045, -6.731, 11.377], [-4.991, -0.52, 11.407], [-0.945, -4.669, 11.456], [-3.019, -0.686, 12.056], [-1.045, -2.765, 12.145], [-3.372, -6.886, 12.102], [-5.393, -4.836, 12.228], [-0.234, -7.87, 12.661], [-2.2, -5.819, 12.709], [0.117, -1.636, 12.755], [-4.216, -3.745, 12.792], [-2.291, -3.88, 13.548], [-4.263, -1.818, 13.549], [-0.291, -5.954, 13.551], [-4.652, -8.021, 13.563], [-1.788, -1.476, 13.698], [0.215, -3.541, 13.736], [-2.158, -7.713, 13.658], [-4.136, -5.652, 13.689], [-4.215, -3.725, 14.544], [-2.211, -5.798, 14.512], [0.166, -1.636, 14.529], [-0.223, -7.855, 14.496], [-3.024, -2.617, 15.099], [-1.034, -4.692, 15.097], [-5.006, -0.546, 15.091], [0.964, -6.76, 15.091], [0.911, -4.852, 15.912], [-3.469, -6.921, 15.903], [-1.086, -2.775, 15.909], [-3.069, -0.704, 15.907], [-0.57, -0.374, 16.064], [-4.954, -2.444, 16.07], [-0.964, -6.591, 16.066], [-2.958, -4.52, 16.068], [-3.013, -2.606, 16.884], [-1.016, -4.677, 16.881], [-5.002, -0.534, 16.879], [0.978, -6.748, 16.878], [-1.823, -1.51, 17.454], [0.17, -3.578, 17.455], [-2.22, -7.72, 17.447], [-4.212, -5.648, 17.451], [-4.267, -3.734, 18.275], [-2.272, -5.805, 18.265], [0.12, -1.668, 18.269], [-0.278, -7.882, 18.263], [-4.15, -7.546, 18.417], [-3.754, -1.337, 18.423], [0.236, -5.476, 18.422], [-1.761, -3.411, 18.42], [-1.809, -1.502, 19.244], [0.181, -3.56, 19.25], [-2.206, -7.705, 19.229], [-4.198, -5.631, 19.241], [-0.622, -0.399, 19.8], [-5.006, -2.468, 19.836], [-1.017, -6.61, 19.8], [-3.013, -4.53, 19.824]]}, "structure_relaxed_in_r2scan": {"lattice_angstrom": [[-6.377, 0.0, 0.0], [1.594, -8.284, 0.0], [-0.961, 0.65, 35.608]], "species": ["Cr", "Cr", "Cr", "Cr", "Cr", "Cr", "Cr", "Cr", "B", "B", "B", "B", "B", "B", "B", "B", "Cr", "Cr", "Cr", "Cr", "Cr", "Cr", "Cr", "N", "N", "N", "N", "N", "N", "Ga", "Ga", "Ga", "Ga", "Ga", "Ga", "N", "N", "N", "N", "N", "N", "Ga", "Ga", "Ga", "Ga", "Ga", "Ga", "N", "N", "N", "N", "N", "N", "Ga", "Ga", "Ga", "Ga", "Ga", "Ga", "N", "N", "N", "N", "N", "N", "Ga", "Ga", "Ga", "Ga", "Ga", "Ga", "N", "N", "N", "N", "N", "N", "Ga", "Ga", "Ga", "Ga", "Ga", "Ga", "N", "N", "N", "N", "N", "N", "Ga", "Ga", "Ga", "Ga", "Ga", "Ga", "N", "N", "N", "N", "N", "N", "Ga", "Ga", "Ga", "Ga", "Ga", "Ga", "N", "N", "N", "N", "N", "N", "Ga", "Ga", "Ga", "Ga", "Ga", "Ga", "N", "N", "N", "N", "B", "B", "B", "Cr", "Cr", "Cr", "Cr", "Cr", "Cr", "Cr", "Cr", "B", "B", "B", "B", "B", "B", "B", "B", "Cr", "Cr", "Cr", "Cr", "Cr", "Cr", "Cr", "Cr", "B", "B", "B", "B", "B", "B", "B", "B", "Cr", "Cr", "Cr", "Cr", "Cr", "Cr", "Cr", "Cr", "B", "B", "B", "B", "B", "B", "B", "B", "Cr", "Cr", "Cr", "Cr", "Cr", "Cr", "Cr", "Cr", "B", "B", "B", "B", "B", "B", "B", "B"], "cartesian_positions_angstrom": [[-4.469, -7.444, -14.939], [-0.082, -5.377, -14.96], [-4.076, -1.21, -14.955], [-2.092, -3.286, -14.937], [-1.959, -7.114, -14.779], [-1.582, -0.902, -14.781], [0.43, -2.964, -14.771], [-3.954, -5.041, -14.755], [-6.005, -1.053, -13.973], [0.006, -7.266, -13.958], [-2.02, -5.134, -13.916], [-3.96, -3.166, -13.907], [-0.79, -4.052, -13.431], [-2.848, -1.978, -13.39], [1.229, -6.173, -13.376], [-3.222, -8.212, -13.338], [-3.224, -6.251, -12.62], [-2.887, -0.063, -12.587], [-1.017, -2.223, -12.574], [-5.337, -4.246, -12.59], [-4.829, -1.95, -12.558], [-0.699, -5.975, -12.545], [1.181, -8.195, -12.484], [-4.792, -2.823, -10.776], [-3.218, -5.556, -10.754], [-0.043, -5.48, -10.736], [-1.532, -2.711, -10.744], [-3.213, -0.044, -10.618], [1.549, -8.242, -10.565], [-3.139, -3.679, -10.18], [-4.835, -6.4, -10.041], [-4.825, -0.906, -10.025], [-0.028, -3.667, -10.028], [-1.65, -6.474, -10.045], [-1.625, -0.919, -10.001], [-3.176, -3.685, -8.174], [-4.79, -6.43, -8.085], [-4.794, -0.938, -8.086], [0.002, -3.688, -8.092], [-1.599, -6.446, -8.098], [-1.604, -0.93, -8.052], [-4.766, -2.781, -7.471], [-3.192, -5.508, -7.472], [1.586, -8.282, -7.454], [-1.603, -2.772, -7.456], [-3.199, -0.007, -7.448], [-0.008, -5.526, -7.446], [-3.19, -5.518, -5.516], [-4.778, -2.768, -5.517], [-0.005, -5.524, -5.501], [-1.597, -2.767, -5.506], [-3.195, 0.001, -5.501], [-0.001, 0.001, -5.503], [-4.782, -6.442, -4.869], [0.001, -3.682, -4.868], [-1.6, -6.442, -4.866], [-3.189, -3.684, -4.863], [-4.786, -0.925, -4.868], [-1.597, -0.921, -4.87], [-4.783, -6.443, -2.917], [0.0, -3.682, -2.917], [-1.594, -6.443, -2.917], [-3.188, -3.682, -2.917], [-4.783, -0.92, -2.917], [-1.594, -0.92, -2.917], [-3.188, -5.522, -2.277], [-4.783, -2.761, -2.277], [0.0, -5.522, -2.277], [-1.594, -2.761, -2.277], [-3.188, 0.0, -2.277], [0.0, 0.0, -2.277], [-3.188, -5.522, -0.32], [-4.783, -2.761, -0.32], [0.0, -5.522, -0.32], [-1.594, -2.761, -0.32], [-3.188, 0.0, -0.32], [0.0, 0.0, -0.32], [-4.783, -6.443, 0.32], [0.0, -3.682, 0.32], [-1.594, -6.443, 0.32], [-3.188, -3.682, 0.32], [-4.783, -0.92, 0.32], [-1.594, -0.92, 0.32], [-4.783, -6.443, 2.277], [0.0, -3.682, 2.277], [-1.594, -6.443, 2.277], [-3.188, -3.682, 2.277], [-4.783, -0.92, 2.277], [-1.594, -0.92, 2.277], [-3.188, -5.522, 2.917], [-4.783, -2.761, 2.917], [0.0, -5.522, 2.917], [-1.594, -2.761, 2.917], [-3.188, 0.0, 2.917], [0.0, 0.0, 2.917], [-3.196, -5.513, 4.853], [-4.791, -2.771, 4.889], [-0.019, -5.514, 4.885], [-1.6, -2.744, 4.868], [-3.208, 0.002, 4.862], [0.02, 0.015, 4.87], [-4.781, -6.42, 5.505], [-0.025, -3.668, 5.528], [-1.627, -6.446, 5.499], [-3.18, -3.691, 5.509], [-4.78, -0.935, 5.534], [-1.593, -0.885, 5.47], [-1.588, -0.833, 7.387], [-3.152, -3.714, 7.454], [-1.665, -6.464, 7.445], [-4.794, -6.399, 7.454], [-4.78, -0.98, 7.522], [-0.068, -3.667, 7.519], [-3.201, -5.54, 8.236], [-3.198, 0.015, 8.156], [-0.076, -5.562, 8.024], [-4.78, -8.258, 8.055], [-1.648, -2.652, 8.073], [-4.767, -2.864, 8.102], [-2.102, -1.873, 9.804], [-4.558, -3.738, 9.868], [-0.147, -5.749, 9.962], [-4.557, -8.001, 9.974], [-2.969, -0.759, 10.2], [-3.576, -6.946, 10.289], [-5.476, -4.794, 10.388], [-1.438, -7.089, 11.058], [-1.052, -0.89, 11.19], [-3.407, -4.97, 11.181], [-2.952, -2.659, 11.294], [-5.381, -2.898, 11.374], [1.001, -6.733, 11.395], [-5.008, -0.558, 11.409], [-0.911, -4.729, 11.5], [-3.026, -0.715, 12.066], [-1.011, -2.802, 12.134], [-3.373, -6.905, 12.088], [-5.367, -4.857, 12.209], [-0.241, -7.899, 12.674], [-2.198, -5.855, 12.718], [0.118, -1.657, 12.767], [-4.193, -3.765, 12.797], [-2.272, -3.903, 13.546], [-4.242, -1.846, 13.559], [-0.284, -5.971, 13.583], [-4.638, -8.039, 13.581], [-1.776, -1.509, 13.708], [0.241, -3.571, 13.748], [-2.147, -7.738, 13.681], [-4.126, -5.673, 13.681], [-4.191, -3.746, 14.559], [-2.203, -5.817, 14.529], [0.179, -1.662, 14.548], [-0.213, -7.884, 14.517], [-3.011, -2.635, 15.12], [-1.026, -4.71, 15.115], [-4.992, -0.572, 15.106], [0.973, -6.788, 15.116], [0.926, -4.877, 15.929], [-3.459, -6.944, 15.925], [-1.07, -2.794, 15.932], [-3.055, -0.723, 15.933], [-0.553, -0.398, 16.091], [-4.938, -2.466, 16.088], [-0.949, -6.612, 16.087], [-2.942, -4.541, 16.081], [-2.999, -2.628, 16.911], [-0.996, -4.698, 16.904], [-4.985, -0.555, 16.903], [0.996, -6.765, 16.907], [-1.811, -1.532, 17.486], [0.193, -3.602, 17.479], [-2.207, -7.738, 17.477], [-4.191, -5.668, 17.482], [-4.244, -3.756, 18.323], [-2.247, -5.827, 18.306], [0.134, -1.69, 18.296], [-0.263, -7.905, 18.294], [-4.131, -7.569, 18.445], [-3.743, -1.355, 18.455], [0.26, -5.5, 18.46], [-1.737, -3.433, 18.448], [-1.793, -1.517, 19.284], [0.205, -3.58, 19.277], [-2.186, -7.726, 19.27], [-4.173, -5.655, 19.279], [-0.601, -0.417, 19.844], [-4.984, -2.483, 19.864], [-0.988, -6.634, 19.844], [-2.986, -4.553, 19.862]]}}], "notes_on_the_results": {"notes": ["in cells 2 and 3 the two interfaces together hold much more N than the semiconductor's formula gives, as the search could add and remove atoms; a real contact with less N to draw on could have another barrier", "at electron barriers under 0.29 eV the Fermi level is inside r²SCAN's own conduction band, whose electrons may hold the barrier up", "the search could add or remove atoms at the chemical potentials given, as if from a reservoir, and the interface energy includes what that gained; had the two crystals been their only source, with pure elements left over, the same cells would give 3.37 J/m², or less if those elements reacted in turn"]}, "run_times": ["structure search with the learned potential PET-MAD, 8 runs (155 to 247 atoms): 720 to 1,497 s each on 16 vCPUs (AMD EPYC, Intel Xeon).", "r²SCAN relaxation in our DFT code, 4 runs (187 to 247 atoms): 366 to 758 s each on 16 vCPUs (AMD EPYC, Intel Xeon).", "r²SCAN single point in our DFT code (247 atoms): 1,632 s on 60 vCPUs (Intel Xeon).", "r²SCAN single point in our DFT code, 3 runs (187 to 232 atoms): 210 to 361 s each on 16 vCPUs (AMD EPYC)."]}